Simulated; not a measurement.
{"formula": "HoRu2Si2", "space_group": "I4/mmm", "property": "Bader charges", "method": {"name": "r²SCAN, with Bader's analysis of the density", "program": "our DFT code", "known_error": "In our tests on ten compounds of lanthanides with 4f in the core, our DFT code's charge on the lanthanide was 0.03 to 0.08 e higher than VASP's, and no other element's differed by more."}, "notes": ["A Bader charge is not an oxidation state: in a salt it's usually smaller, and in an alloy it also counts how the atoms share the space.", "Our own script averages the atoms' charges, and gives any maximum of the density on a bond between two like atoms of a non-metal or metalloid to those atoms.", "Electrons between the atoms, as in an electride, count as an atom's unless the density has a maximum there.", "The remaining notes are on the crystal's structure and ground state.", "Ho is calculated as trivalent, with its 4f electrons held in the core, so their moment and levels are left out. Its PAW file is pslibrary's, regenerated with an added f projector that was set by agreement with VASP."], "values": {"mean_charges_e": {"Ho": 1.72, "Ru": -1.15, "Si": 0.29}, "mean_basin_volumes_Å3": {"Ho": 15.5, "Ru": 19.4, "Si": 13.8}}, "structure": {"cell": {"a": 4.156, "c": 9.481}, "sites": [["Ho", "2a", 0, 0, 0], ["Ru", "4d", 0, 0.5, 0.25], ["Si", "4e", 0, 0, 0.3679]], "relaxed_in": "r²SCAN", "starting_structure": "a measured one from the Crystallography Open Database"}, "ground_state": {"method": "r²SCAN", "program": "our DFT code", "energy_above_hull_meV_per_atom": 0, "magnetic_order_without_4f_moments": "none"}, "run_times": {"this_property": ["Our DFT code, r²SCAN single point with Bader charges (5 atoms, 1,152 k-points): 15 s on 4 vCPUs (AMD EPYC)."]}}